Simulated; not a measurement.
{"formula": "MgSnVF6", "space_group": "P-31c", "property": "Mössbauer parameters", "of": {"nucleus": "119Sn"}, "method": {"name": "r²SCAN", "program": "dft", "known_error": "In our tests its isomer shifts missed 27 measured ones by 0.12 mm/s on average, and its splittings were typically a quarter off, and too large for tin(II)."}, "notes": ["Those differ slightly, which adds to the error of any difference between the runs, and can by itself fail a check.", "The parameters are for atoms at rest. Velocities are for the γ ray of 23.87 keV. They are calculated without the U, on the structure and in the magnetic order that r²SCAN+U gave. The splitting has the sign of eQVzz, for the excited level's tabulated quadrupole moment Q of −132 mb (Stone, IAEA, INDC(NDS)-0833, 2021).", "The hyperfine field rests on the calculated magnetic order, leaves out its orbital and dipolar parts, and isn't given as a value. At Sb in Pd₂MnSb it was 15% too large (Phys. Rev. C 13, OSTI 7362589).", "The isomer shift is against CaSnO₃ or SnO₂, from the density at the nucleus by a straight line that is fitted to the measured shifts of 27 sites. How well it ranks similar crystals hasn't been tested.", "Spin–orbit coupling is left out, which can move the gradients at and beside Sn. In our tests it moved some heavy elements' by next to nothing, and Bi's in Bi₂Se₃ by over half.", "The gradients are those of the magnetic state, whose order, uneven filling of the orbitals or slight distortion can give a site a gradient or an asymmetry that the structure's symmetry forbids.", "The remaining notes are on the crystal's structure and ground state.", "In our tests on five chlorides and bromides, the gap in r²SCAN with a U was up to 1.5 eV too narrow. We have tested no fluoride, whose gap may be several eV too narrow.", "r²SCAN+U can choose the wrong magnetic order, or give one to a crystal that really has none."], "caution": "The crystal's structure or ground state is in some doubt; see the notes after the results.", "structure": {"cell": {"a": 5.38, "c": 10.131}, "sites": [["Mg", "2c", "1/3", "2/3", 0.25], ["Sn", "2b", 0, 0, 0], ["V", "2d", "2/3", "1/3", 0.25], ["F", "12i", 0.0132, 0.3668, 0.1429]], "relaxed_in": "r²SCAN+U (U = 1 eV on V)", "starting_structure": "a calculated one from the Alexandria database"}, "values": {"sites": {"Sn": {"isomer_shift_mm_per_s": 4.63, "quadrupole_splitting_mm_per_s": 0.14, "Vzz_1e21_V_per_m2": -1.72, "asymmetry": 0, "Vzz_axis": "along c", "contact_hyperfine_field_T": null}}}, "ground_state": {"method": "r²SCAN+U", "program": "dft", "energy_above_hull_meV_per_atom": 86, "magnetic_order": "ferromagnetic", "kind_of_order_is_decided_in_this_method": false}, "notes_on_the_results": {"notes": ["At Sn the calculation gives a contact hyperfine field of −5.3 T, counted as positive along the crystal's net spin moment.", "By Löwdin's projections, Sn's valence shell holds 1.95 s and 0.85 p electrons, of which the p orbital along the axis of Vzz holds 0.30 electrons, and the two across it 0.28 each on average. These counts move charge from anions to cations, so they compare only between sites with like neighbours, and to about 0.03 electron. In our tests an imbalance of under 0.2 electron followed the gradient poorly. In a few test crystals an s electron was worth about +3.6 mm/s of shift, and a p electron −0.4.", "The remaining notes are on the crystal's structure and ground state.", "The magnetic order is undecided, since the lowest states are too close to rank with confidence.", "The gap depends on the order: in r²SCAN+U and on the same k-points, another state, with opposed spins and no net moment, has a gap that is 0.13 eV wider."]}, "run_times": {"this_property": ["r²SCAN single point (18 atoms, 48 k-points, spin-polarised): 11 s on 4 vCPUs (AMD EPYC).", "r²SCAN single point (18 atoms, 196 k-points, spin-polarised): 10 s on 16 vCPUs (AMD EPYC).", "r²SCAN single point with electric field gradients (18 atoms, 196 k-points, spin-polarised): 15 s on 16 vCPUs (AMD EPYC).", "r²SCAN single point (18 atoms, 196 k-points, spin-polarised): 24 s on 16 vCPUs (AMD EPYC).", "Together these used 14 vCPU-minutes."]}}